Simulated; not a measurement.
{"formula": "Rh3Pd2Pt4", "space_group": "C2/m", "property": "magnetocrystalline anisotropy and orbital moments", "method": {"name": "r²SCAN with spin–orbit coupling, in the projected form, by second variation, summed by tetrahedra, without the spins' canting", "program": "dft", "known_error": "On 20 ferromagnetic metals in our tests, given their measured structures and orders, it had the measured easy direction for 16 and the anisotropy constant within a factor of two for 10, but another order can reverse its sign. r²SCAN has no unique form for spins that can tilt. On 60 random magnets with small cells, in the DFT code but with smearing, older PAW data and coarser k-meshes, the spin–orbit part in its multicollinear form, which we trust less, differed from the projected form's by a median of 21%, and had the other sign for 6."}, "notes": ["The anisotropy field is 2K/M, the magnetic hardness is √(K/μ₀M²), and the bound on the energy product is for a coercivity as large as that field.", "With so heavy an element, second variation can be a third off a self-consistent result.", "The anisotropy is for 0 K, and includes the dipolar energy. We haven't tested the orbital moments against measurements.", "An element's sites are numbered as they come in the structure.", "The remaining notes are on the crystal's structure and ground state.", "The magnetic orders were compared without spin–orbit coupling, which is strong on Rh, and can change which is lowest.", "r²SCAN can give a metal moments that are too large, or that the real one lacks, and can choose the wrong order."], "values": {"anisotropy_constant_MJ_per_m3": 4.76, "anisotropy_energy_meV_per_magnetic_atom": 1.3, "easy_axis": "[0.11 0 1]", "hard_axis": "[1 0 0.20]", "direction_is_clear_of_the_k_point_error": true, "anisotropy_field_T": 25, "magnetic_hardness_parameter": 5.03, "bound_on_the_energy_product_kJ_per_m3": 47, "spin_magnetisation_T": 0.49, "orbital_moments_μB": {"spins along [0.11 0 1]": {"Rh1": 0.102, "Rh2": 0.039, "Pd": 0.029, "Pt1": 0.09, "Pt2": 0.083}, "spins along b": {"Rh1": 0.066, "Rh2": 0.067, "Pd": 0.019, "Pt1": 0.095, "Pt2": 0.104}}}, "structure": {"cell": {"a": 11.71, "b": 3.896, "c": 6.153, "beta": 108.4}, "sites": [["Rh", "2a", 0, 0, 0], ["Rh", "4i", 0.1095, 0, 0.6651], ["Pd", "4i", 0.3349, 0, 0.9988], ["Pt", "4i", 0.2231, 0, 0.3328], ["Pt", "4i", 0.4466, 0, 0.6664]], "relaxed_in": "r²SCAN", "starting_structure": "a calculated one from the Alexandria database"}, "ground_state": {"method": "r²SCAN", "program": "dft", "energy_above_hull_meV_per_atom": 31, "magnetic_order": "ferromagnetic"}, "notes_on_the_results": {"notes": ["Spin–orbit coupling is added to the collinear state by second variation. In r²SCAN the spin moments within atomic spheres are Rh1 1.07, Rh2 1.02, Pd 0.45, Pt1 0.43, Pt2 0.43 μB. The magnetic atoms are taken to be those of Rh1 and Rh2.", "The easiest direction is [0.11 0 1]. Spins along b cost 1.32 meV per magnetic atom more, and along [1 0 0.20], the hardest, 2.80. The barrier between the first two is K = 4.76 MJ/m³, to within about 0.29 from the k-points and how they are summed.", "In meV per magnetic atom, the energy along b less that along [0.11 0 1] is made of +1.16 from spin–orbit coupling in second variation with smearing, +0.16 from removing the smearing and +0.00 from the dipolar fields between the atoms (without a sample's shape). Half the change in each element's spin–orbit energy is Rh +0.03, Pd −0.44, Pt +1.66. That splits what two elements cause together equally between them, and would add up to the first part if second order were exact.", "Orbital moments are means over a site's atoms, projected on orthogonalised (Löwdin) atomic orbitals, in second variation, and positive where parallel to the atom's spin.", "The dipolar part is summed over the spin density of the run without spin–orbit coupling. It leaves out each atom's field on itself, taking an atom to be all the points that lie nearest to it.", "In its projected form, r²SCAN sees the spin density only along the direction that is being tested, so a tilt of the spins away from that direction has no exchange field. Symmetry lets the spins cant when they lie along some of these directions. The projected form leaves out the energy of that canting, which can exceed the whole anisotropy, and reverse its sign.", "The finest k-mesh has 7,776 points. The directions' energies are summed on it by tetrahedra, which have no smearing but converge more slowly with the k-mesh. The density, the spin and orbital moments and the elements' shares have a Gaussian smearing of 0.1 eV. The PAW data and the cutoff, of 627 eV, are the defaults of the DFT code."]}, "run_times": {"this_property": ["r²SCAN single point (9 atoms, 288 k-points, spin-polarised): 48 s on 8 vCPUs (Intel Xeon).", "NumPy and SciPy, dipolar sum over the spin density: 7 s on 8 vCPUs (Intel Xeon).", "r²SCAN single point with force-theorem magnetic anisotropy, continued from the converged state, 2 runs (9 atoms, 288 k-points, spin-polarised): 5.2 min (2,304-point k-mesh for the non-self-consistent bands) and 16 min (7,776-point k-mesh for the non-self-consistent bands) on 8 vCPUs (Intel Xeon).", "Together these used 3.0 vCPU-hours."]}}